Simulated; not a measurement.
{"material": "amorphous SiO₂/largely crystalline HfO₂ with an oxide layer of 75% Ce and 25% Gd", "family": "dipole layers between amorphous silica and largely crystalline hafnia", "design": {"dopant": "Ce", "codopant": "Gd", "share": 25}, "added_cations_1e14_per_cm2": {"Ce": 5.44, "Gd": 1.81}, "method": "Learned potentials made this structure. NEP89 quenched the two films, and PET-MAD relaxed them, and then, with every mass set to 25 u, melted the middle of the stack at 5000 K, held it at 3200 K for 4.5 ps, cooled it to 1400 K in 9 ps and then to 100 K, and relaxed it. r²SCAN in VASP at 420 eV (PAW, Γ point, dipole correction) then relaxed it for up to 12 steps, towards 0.12 eV/Å. Atoms tagged 0 stayed where the potentials put them, and those tagged 2 moved as one body. A threshold shift is the vacuum step of a blank, which is the same stack with a layer of HfO₂, less this stack's. The learned potential is poor for open 4f shells, so it melted Y in place of Gd, and only the DFT relaxation tells the two apart. There Gd is trivalent, with its 4f electrons held in the core, so their levels are left out of the gap. Our DFT code has no PAW file of Eu, Gd or Yb with 4f in the core, so VASP calculated these cells. The undoped ones are our DFT code's.", "check_against_measurements": "This method missed its check: for six elements, differences between mean shifts were 0.32 V off, where 0.25 was allowed and predicting no change gives 0.44. That supports a large change's direction, and not its size. The other quantities are unchecked. No measured shift was compared for Ce. Measured with Gd alone, in other stacks: about −0.35 V from a cap of unknown dose, though +0.11 V without the gate's silicon overlayer (Caraveo-Frescas et al., Applied Physics Letters, 2012).", "limits": "There is no silicon channel, gate metal or fixed charge, and the layer was put at the interface by hand. The potentials have no explicit long-range electrostatics. PET-MAD's energies favour large dipoles more than r²SCAN's do, so it probably exaggerates differences between layers. The slab's free faces can set its gap. The melt's height is fixed by an assumed volume for each oxide, which the added thickness mostly repeats.", "note": "This is one small glass. Its step scatters from glass to glass by 0.6 to 1.2 V, depending on the layer, so only the mean of many is a prediction. A state's shares are of its weight inside VASP's PAW spheres, and another division would give other shares.", "zero_of_the_shifts": "The blank only adds HfO₂ to HfO₂, which should shift nothing, yet its vacuum step lies 0.26 ± 0.05 V from that of the stack with no layer, for an unknown cause. So the zero of these shifts is unsure by about that much, and those from the blank were mostly more negative than the measured ones.", "threshold_shift_of_all_cells_V": {"mean": -0.508, "standard_error": 0.065, "cells": 121, "mean_from_the_stack_with_no_layer": -0.233}, "r2SCAN": {"vacuum_step_hafnia_less_silica_eV": -0.958, "slab_gap_eV": 1.424, "highest_filled_state_shares": {"O": 0.94, "Si": 0.0, "Hf": 0.06, "Ce": 0.0, "Gd": 0.0}, "lowest_empty_state_shares": {"O": 0.02, "Si": 0.0, "Hf": 0.0, "Ce": 0.98, "Gd": 0.0}, "threshold_shift_V": -0.319, "largest_force_left_eV_per_angstrom": 0.204, "dopants": {"Ce": {"effective_coordination_number": 4.79, "oxygen_bond_angstrom": 2.222, "share_of_its_oxygens_on_Si": 0.46, "share_of_its_oxygens_on_Hf": 0.58}, "Gd": {"effective_coordination_number": 5.99, "oxygen_bond_angstrom": 2.325, "share_of_its_oxygens_on_Si": 0.75, "share_of_its_oxygens_on_Hf": 0.33}}, "Si_O_Si_bridges": 40, "oxygens_on_one_Si": 16, "O_O_bonds": 0}, "structure_from_the_learned_potentials": {"cell_angstrom": [10.5, 10.5, 30.0], "elements": "O O O O O O Si O Si Si Si O O O O O Si Si Si O O O O O O Si Si Si O O O Si O O O O Si O O O O Si O O O O Si Si O O Si Si O O Si O O O O O Si Si Si Si O O O Si O O O Si O O Hf O O Hf Hf Hf O O O Hf O O O O Hf O O O Hf O O Hf O O O O Hf O Hf O O Hf O O O O O O Hf Hf Hf O Hf Hf O O O Hf Hf O Hf O O O Hf O Hf O O O O O O O O Hf Hf O O Hf Ce Gd O Ce O O O O O O O O O Ce Ce O O O Ce O Ce O Gd", "tags": "01000110010010111010110110011101111010000110111101110000110000011010101022221112112112212212212122211122122221112211111112221112121121212122221111111111111111111111111", "positions_angstrom": [[2.609, 7.785, 8.524], [6.16, 5.915, 11.658], [5.663, 5.964, 8.74], [4.306, 8.141, 6.575], [8.296, 1.01, 6.412], [7.829, 7.738, 12.605], [9.39, 2.324, 11.551], [8.242, 5.737, 7.735], [5.286, 4.387, 8.674], [9.947, 4.913, 12.844], [10.488, 8.053, 6.689], [6.395, 3.799, 7.665], [4.708, 4.096, 12.907], [2.153, 3.563, 5.955], [5.158, 3.944, 10.236], [1.111, 9.61, 9.892], [1.921, 5.677, 11.188], [8.825, 5.439, 6.249], [1.27, 8.079, 9.369], [3.838, 4.085, 8.012], [4.778, 0.664, 10.698], [3.511, 5.788, 11.392], [0.274, 1.742, 6.245], [7.952, 1.887, 12.026], [6.02, 0.19, 13.026], [6.728, 1.001, 6.742], [0.624, 3.317, 6.489], [1.118, 3.843, 17.141], [7.812, 6.972, 9.98], [10.057, 0.807, 11.184], [6.477, 1.127, 8.37], [5.834, 0.14, 9.561], [4.216, 5.45, 15.171], [7.072, 10.004, 10.406], [3.643, 1.399, 13.024], [6.797, 8.0, 7.759], [0.756, 3.276, 9.554], [1.538, 8.068, 6.171], [9.853, 0.628, 8.44], [2.889, 5.972, 6.5], [6.051, 10.086, 6.318], [3.98, 8.682, 14.115], [1.384, 1.776, 9.637], [4.785, 4.361, 5.595], [3.978, 9.271, 12.593], [1.654, 4.369, 10.294], [4.54, 0.32, 12.289], [0.349, 0.522, 9.746], [9.567, 6.902, 5.951], [9.771, 3.197, 10.235], [5.252, 4.422, 14.42], [7.656, 6.537, 11.53], [9.976, 4.324, 5.92], [4.895, 9.647, 8.64], [7.15, 6.618, 8.552], [6.222, 2.207, 5.758], [5.412, 8.163, 14.75], [1.272, 7.04, 10.606], [7.487, 4.775, 5.486], [0.604, 3.731, 8.044], [3.409, 4.463, 6.478], [5.507, 8.925, 7.321], [6.265, 3.812, 6.044], [4.903, 4.914, 11.531], [2.601, 7.849, 14.432], [0.049, 7.833, 8.341], [6.734, 5.036, 14.218], [2.859, 7.511, 6.94], [8.846, 5.414, 11.777], [9.984, 9.557, 6.34], [8.833, 0.084, 14.673], [9.77, 0.587, 6.833], [8.767, 3.667, 22.5], [1.774, 8.918, 22.507], [7.017, 10.332, 22.985], [3.517, 1.272, 24.514], [5.397, 6.655, 19.079], [3.78, 0.766, 19.206], [1.641, 3.682, 20.381], [5.269, 2.419, 24.088], [1.681, 4.616, 18.507], [6.605, 5.655, 16.889], [3.522, 8.963, 24.465], [8.508, 9.598, 16.839], [1.918, 9.955, 18.701], [1.77, 6.196, 22.697], [7.02, 6.522, 24.509], [0.071, 10.044, 20.738], [7.019, 5.081, 22.984], [1.77, 3.668, 22.503], [0.047, 4.849, 20.894], [5.272, 3.665, 22.501], [3.518, 10.331, 22.988], [8.878, 5.39, 18.864], [8.769, 8.916, 22.503], [5.218, 9.525, 16.759], [0.02, 6.522, 24.512], [5.268, 0.944, 22.7], [7.019, 1.273, 24.51], [9.759, 5.576, 14.272], [0.039, 6.46, 18.259], [4.157, 0.931, 17.182], [8.768, 2.419, 24.085], [3.52, 3.714, 24.459], [0.833, 7.269, 19.808], [1.771, 7.667, 24.089], [1.769, 0.946, 22.699], [0.018, 1.274, 24.512], [3.521, 6.52, 24.51], [0.527, 2.363, 17.404], [10.42, 10.384, 16.943], [6.842, 8.266, 17.155], [0.019, 10.333, 22.988], [3.519, 5.081, 22.983], [8.608, 9.226, 20.325], [6.849, 0.288, 16.664], [5.314, 3.857, 20.224], [1.967, 8.726, 20.435], [6.992, 4.828, 20.898], [3.554, 10.134, 20.899], [8.419, 2.598, 16.189], [5.27, 7.668, 24.085], [1.769, 2.419, 24.087], [0.018, 8.964, 24.463], [5.307, 8.455, 20.425], [3.467, 4.533, 20.799], [10.173, 2.468, 20.015], [8.769, 0.943, 22.697], [0.245, 0.849, 18.904], [5.267, 8.916, 22.5], [7.347, 6.709, 18.477], [6.962, 10.095, 20.922], [5.27, 6.193, 22.695], [4.827, 4.01, 18.237], [7.017, 8.965, 24.46], [7.276, 7.679, 20.292], [7.019, 3.716, 24.461], [3.534, 7.586, 20.571], [0.016, 3.715, 24.458], [0.019, 5.083, 22.985], [8.77, 7.668, 24.088], [8.77, 6.195, 22.697], [2.117, 1.898, 19.605], [8.764, 3.904, 20.294], [7.425, 6.868, 14.943], [1.385, 5.943, 14.971], [3.84, 9.992, 15.163], [10.06, 1.66, 15.245], [1.053, 7.34, 16.71], [5.084, 9.628, 18.823], [1.44, 0.764, 15.048], [9.096, 7.986, 18.375], [8.804, 0.061, 18.805], [2.116, 3.771, 15.846], [5.031, 1.964, 20.046], [8.934, 8.039, 15.598], [1.063, 5.4, 12.579], [7.867, 10.184, 12.411], [4.339, 5.895, 17.364], [10.038, 3.236, 12.808], [7.337, 3.039, 19.095], [0.072, 4.991, 16.69], [1.879, 9.293, 16.37], [3.728, 8.081, 17.087], [6.602, 2.572, 17.169], [5.281, 3.049, 15.295], [3.404, 1.787, 15.089]]}, "structure_after_r2SCAN": {"cell_angstrom": [10.5, 10.5, 30.0], "elements": "O O O O O O Si O Si Si Si O O O O O Si Si Si O O O O O O Si Si Si O O O Si O O O O Si O O O O Si O O O O Si Si O O Si Si O O Si O O O O O Si Si Si Si O O O Si O O O Si O O Hf O O Hf Hf Hf O O O Hf O O O O Hf O O O Hf O O Hf O O O O Hf O Hf O O Hf O O O O O O Hf Hf Hf O Hf Hf O O O Hf Hf O Hf O O O Hf O Hf O O O O O O O O Hf Hf O O Hf Ce Gd O Ce O O O O O O O O O Ce Ce O O O Ce O Ce O Gd", "tags": "01000110010010111010110110011101111010000110111101110000110000011010101022221112112112212212212122211122122221112211111112221112121121212122221111111111111111111111111", "positions_angstrom": [[2.609, 7.785, 8.524], [6.152, 5.919, 11.631], [5.663, 5.964, 8.74], [4.306, 8.141, 6.575], [8.296, 1.01, 6.412], [7.796, 7.761, 12.578], [9.372, 2.349, 11.524], [8.242, 5.737, 7.735], [5.286, 4.387, 8.674], [9.943, 4.938, 12.802], [10.488, 8.053, 6.689], [6.395, 3.799, 7.665], [4.668, 4.113, 12.886], [2.153, 3.563, 5.955], [5.164, 3.938, 10.232], [1.106, 9.622, 9.888], [1.932, 5.689, 11.136], [8.825, 5.439, 6.249], [1.27, 8.095, 9.364], [3.838, 4.085, 8.012], [4.766, 0.768, 10.61], [3.518, 5.818, 11.35], [0.274, 1.742, 6.245], [7.928, 1.941, 11.995], [5.916, 0.366, 13.002], [6.728, 1.001, 6.742], [0.624, 3.317, 6.489], [1.126, 3.893, 16.976], [7.813, 6.99, 9.969], [10.045, 0.838, 11.176], [6.477, 1.127, 8.37], [5.824, 0.157, 9.544], [4.106, 5.51, 15.09], [7.022, 10.004, 10.428], [3.477, 1.449, 12.828], [6.797, 8.0, 7.759], [0.776, 3.283, 9.546], [1.538, 8.068, 6.171], [9.853, 0.628, 8.44], [2.889, 5.972, 6.5], [6.051, 10.086, 6.318], [3.973, 8.755, 13.968], [1.391, 1.78, 9.628], [4.785, 4.361, 5.595], [3.997, 9.328, 12.44], [1.696, 4.388, 10.237], [4.484, 0.412, 12.179], [0.345, 0.535, 9.747], [9.567, 6.902, 5.951], [9.788, 3.231, 10.228], [5.199, 4.505, 14.387], [7.639, 6.553, 11.51], [9.976, 4.324, 5.92], [4.895, 9.647, 8.64], [7.15, 6.618, 8.552], [6.222, 2.207, 5.758], [5.397, 8.235, 14.62], [1.269, 7.06, 10.601], [7.487, 4.775, 5.486], [0.604, 3.731, 8.044], [3.409, 4.463, 6.478], [5.507, 8.925, 7.321], [6.265, 3.812, 6.044], [4.894, 4.924, 11.507], [2.581, 7.936, 14.259], [0.049, 7.833, 8.341], [6.684, 5.102, 14.165], [2.859, 7.511, 6.94], [8.831, 5.434, 11.751], [9.984, 9.557, 6.34], [8.782, 0.153, 14.523], [9.77, 0.587, 6.833], [8.763, 3.799, 22.28], [1.77, 9.05, 22.287], [7.014, 10.464, 22.766], [3.514, 1.404, 24.295], [5.38, 6.779, 18.98], [3.736, 0.857, 19.001], [1.658, 3.785, 20.183], [5.265, 2.551, 23.868], [1.826, 4.623, 18.284], [6.539, 5.813, 16.776], [3.519, 9.095, 24.246], [8.484, 9.674, 16.697], [1.916, 10.067, 18.494], [1.767, 6.328, 22.478], [7.016, 6.654, 24.29], [0.064, 10.155, 20.526], [7.015, 5.214, 22.764], [1.766, 3.8, 22.283], [0.063, 4.965, 20.665], [5.268, 3.797, 22.282], [3.515, 10.463, 22.769], [8.844, 5.505, 18.691], [8.765, 9.048, 22.284], [5.195, 9.598, 16.597], [0.017, 6.654, 24.292], [5.264, 1.076, 22.48], [7.016, 1.405, 24.29], [9.771, 5.626, 14.214], [-0.012, 6.57, 18.079], [4.182, 1.024, 17.007], [8.764, 2.551, 23.866], [3.517, 3.846, 24.24], [0.887, 7.371, 19.555], [1.768, 7.799, 23.87], [1.766, 1.078, 22.479], [0.015, 1.406, 24.293], [3.517, 6.652, 24.291], [0.541, 2.412, 17.244], [10.384, 10.457, 16.793], [6.834, 8.368, 17.022], [0.016, 10.465, 22.768], [3.516, 5.214, 22.764], [8.575, 9.368, 20.146], [6.815, 0.344, 16.476], [5.335, 3.936, 20.065], [1.955, 8.84, 20.237], [6.993, 4.983, 20.69], [3.543, 10.243, 20.694], [8.384, 2.602, 16.148], [5.266, 7.8, 23.866], [1.766, 2.551, 23.868], [0.015, 9.096, 24.244], [5.271, 8.576, 20.249], [3.478, 4.634, 20.59], [10.148, 2.59, 19.79], [8.766, 1.075, 22.478], [0.227, 0.945, 18.744], [5.264, 9.048, 22.281], [7.311, 6.814, 18.362], [6.958, 10.262, 20.714], [5.266, 6.326, 22.476], [4.852, 4.119, 18.088], [7.013, 9.097, 24.24], [7.248, 7.842, 20.126], [7.016, 3.848, 24.242], [3.51, 7.706, 20.405], [0.013, 3.847, 24.239], [0.015, 5.215, 22.765], [8.766, 7.8, 23.869], [8.766, 6.327, 22.478], [2.088, 1.974, 19.454], [8.767, 4.025, 20.109], [7.416, 6.928, 14.859], [1.469, 5.986, 14.834], [3.81, 10.06, 15.016], [10.012, 1.771, 15.125], [1.054, 7.402, 16.545], [5.047, 9.726, 18.636], [1.398, 0.791, 14.932], [9.078, 8.075, 18.208], [8.773, 0.171, 18.616], [2.009, 3.771, 15.597], [5.018, 2.055, 19.777], [8.947, 8.138, 15.458], [1.061, 5.389, 12.512], [7.784, 10.242, 12.442], [4.272, 6.022, 17.311], [10.027, 3.258, 12.789], [7.297, 3.146, 18.985], [0.063, 5.049, 16.61], [1.81, 9.378, 16.184], [3.696, 8.175, 16.942], [6.509, 2.533, 17.111], [5.262, 3.136, 15.261], [3.376, 1.871, 14.909]]}, "run_times": ["melt and quench of 2 cells with the learned potential PET-MAD, 64 runs (167 atoms): 2,707 to 6,148 s each on 4 vCPUs (AMD EPYC, Intel Xeon).", "r²SCAN relaxation in VASP, 127 runs (167 atoms): 1,610 to 22,745 s each on 16 vCPUs (AMD EPYC, Intel Xeon).", "HSE06 single point in VASP, 4 runs (167 atoms): 1,684 to 2,945 s each on 16 vCPUs (AMD EPYC, Intel Xeon).", "r²SCAN relaxation in VASP, with no result as it passed its time limit: 24,004 s on 16 vCPUs (Intel Xeon)."]}